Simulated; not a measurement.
{"material": "amorphous SiO₂/largely crystalline HfO₂ with an oxide layer of 50% Ca and 50% Ga", "family": "dipole layers between amorphous silica and largely crystalline hafnia", "design": {"dopant": "Ca", "codopant": "Ga", "share": 50}, "added_cations_1e14_per_cm2": {"Ca": 3.63, "Ga": 3.63}, "method": "Learned potentials made this structure. NEP89 quenched the two films, and PET-MAD relaxed them, and then, with every mass set to 25 u, melted the middle of the stack at 5000 K, held it at 3200 K for 4.5 ps, cooled it to 1400 K in 9 ps and then to 100 K, and relaxed it. r²SCAN at 500 eV (PAW, Γ point, dipole correction) then relaxed it for up to 12 steps, towards 0.12 eV/Å. Atoms tagged 0 stayed where the potentials put them, and those tagged 2 moved as one body. The undoped stacks' and crystalline oxides' values were calculated beforehand in the DFT code, with the same PAW files. A threshold shift is the vacuum step of a blank, which is the same stack with a layer of HfO₂, less this stack's.", "check_against_measurements": "This method missed its check: for six elements, differences between mean shifts were 0.32 V off, where 0.25 was allowed and predicting no change gives 0.44. That supports a large change's direction, and not its size. The other quantities are unchecked. No measured shift was compared for Ca. No measured shift was compared for Ga.", "limits": "There is no silicon channel, gate metal or fixed charge, and the layer was put at the interface by hand. The potentials have no explicit long-range electrostatics. PET-MAD's energies favour large dipoles more than r²SCAN's do, so it probably exaggerates differences between layers. The slab's free faces can set its gap. The melt's height is fixed by an assumed volume for each oxide, which the added thickness mostly repeats.", "note": "This is one small glass. Its step scatters from glass to glass by 0.6 to 1.2 V, depending on the layer, so only the mean of many is a prediction. A state's shares are as the DFT code divides it among the atoms, and another division would give other shares.", "zero_of_the_shifts": "The blank only adds HfO₂ to HfO₂, which should shift nothing, yet its vacuum step lies 0.26 ± 0.05 V from that of the stack with no layer, for an unknown cause. So the zero of these shifts is unsure by about that much, and those from the blank were mostly more negative than the measured ones.", "threshold_shift_of_all_cells_V": {"mean": -0.454, "standard_error": 0.081, "cells": 127, "mean_from_the_stack_with_no_layer": -0.193}, "r2SCAN": {"vacuum_step_hafnia_less_silica_eV": -2.18, "slab_gap_eV": 3.628, "highest_filled_state_shares": {"O": 0.94, "Si": 0.04, "Hf": 0.0, "Ca": 0.02, "Ga": 0.0}, "lowest_empty_state_shares": {"O": 0.53, "Si": 0.05, "Hf": 0.18, "Ca": 0.02, "Ga": 0.22}, "threshold_shift_V": 0.815, "largest_force_left_eV_per_angstrom": 0.689, "dopants": {"Ca": {"effective_coordination_number": 4.94, "oxygen_bond_angstrom": 2.338, "share_of_its_oxygens_on_Si": 0.61, "share_of_its_oxygens_on_Hf": 0.56}, "Ga": {"effective_coordination_number": 4.22, "oxygen_bond_angstrom": 1.868, "share_of_its_oxygens_on_Si": 0.62, "share_of_its_oxygens_on_Hf": 0.5}}, "Si_O_Si_bridges": 38, "oxygens_on_one_Si": 21, "O_O_bonds": 0}, "structure_from_the_learned_potentials": {"cell_angstrom": [10.5, 10.5, 29.0], "elements": "O O O O O Si Si O Si Si Si Si O O O O O O Si O O O Si O Si Si O Si Si O O O O O O Si O O O O Si O O O O Si Si Si O O O Si Si Si O O O O O O O Si O O O Si O O Si Si O O Hf O O O Hf Hf O O O O Hf O O Hf O O Hf O Hf O O O Hf O O O O O Hf Hf O O O O O O O Hf O O O O O O O Hf Hf Hf Hf O O O O O Hf O O Hf Hf O O Hf Hf O O Hf Hf O Hf Hf O O O O O Ca Ca O O O Ca O Ca O Ga Ga Ga O Ga O", "tags": "000111011101001011000011101100111010001100010100101011000010011110001111122112112121112111222211122221122222211211121122211122222212112112111221111111111111111111", "positions_angstrom": [[0.65, 7.372, 8.806], [7.923, 1.244, 9.035], [8.606, 9.774, 6.022], [2.858, 3.335, 13.245], [1.35, 1.075, 11.607], [7.972, 6.716, 10.133], [7.054, 9.508, 6.464], [7.065, 6.631, 11.449], [8.481, 2.724, 9.403], [8.568, 3.15, 15.808], [3.577, 5.791, 7.397], [3.581, 8.089, 12.255], [9.646, 9.429, 8.329], [1.666, 3.479, 5.47], [8.605, 8.225, 10.218], [0.365, 2.667, 7.568], [9.922, 5.662, 12.747], [3.459, 6.84, 11.193], [6.63, 6.561, 7.2], [2.725, 1.775, 7.091], [2.504, 6.864, 6.798], [7.392, 6.573, 8.644], [2.426, 0.387, 15.418], [9.998, 2.133, 9.937], [7.31, 9.714, 16.266], [6.426, 0.661, 8.772], [5.514, 0.405, 10.025], [0.029, 5.992, 11.252], [10.016, 9.482, 6.761], [9.395, 3.806, 5.697], [7.756, 3.405, 10.621], [9.297, 5.719, 10.239], [3.886, 9.435, 11.392], [0.58, 0.2, 6.578], [6.006, 10.493, 12.558], [1.262, 1.297, 7.581], [8.175, 3.65, 8.01], [7.003, 2.709, 5.771], [4.063, 1.616, 11.784], [3.898, 4.241, 10.998], [0.353, 3.848, 6.421], [1.536, 0.612, 9.01], [5.041, 6.431, 7.488], [1.396, 0.854, 14.22], [3.737, 4.37, 6.651], [10.204, 4.451, 13.813], [5.783, 1.675, 6.08], [3.136, 2.977, 6.086], [9.594, 1.885, 15.665], [4.432, 2.27, 5.353], [4.735, 7.855, 13.413], [7.929, 3.869, 6.424], [2.946, 5.458, 10.474], [0.529, 0.937, 10.257], [6.676, 9.743, 8.037], [6.801, 7.912, 6.295], [5.627, 1.62, 7.714], [6.175, 0.134, 5.638], [10.411, 3.096, 13.023], [0.434, 5.36, 7.038], [0.163, 8.031, 6.345], [10.136, 8.505, 9.616], [0.05, 9.847, 10.598], [7.528, 10.403, 14.836], [2.158, 8.354, 13.043], [0.928, 6.899, 7.251], [2.892, 5.455, 8.828], [7.207, 5.324, 6.313], [4.86, 0.244, 11.464], [4.125, 3.195, 12.255], [1.395, 5.191, 10.96], [6.998, 2.668, 15.917], [10.21, 2.574, 18.363], [1.394, 0.066, 21.634], [10.139, 8.172, 23.644], [6.742, 9.194, 19.701], [6.324, 7.7, 18.37], [3.142, 1.483, 22.118], [1.263, 9.935, 16.081], [10.253, 3.889, 19.786], [6.643, 0.113, 23.589], [1.681, 8.632, 18.595], [10.14, 6.732, 22.121], [9.792, 9.508, 13.434], [3.282, 3.839, 19.435], [8.307, 10.496, 19.56], [4.89, 7.846, 21.831], [3.287, 7.526, 16.09], [2.848, 2.243, 18.118], [4.468, 8.876, 18.527], [4.891, 9.319, 23.219], [8.402, 5.318, 21.635], [3.141, 0.114, 23.59], [8.388, 7.844, 21.833], [6.706, 2.292, 17.914], [10.121, 1.182, 20.068], [2.94, 1.708, 16.209], [6.637, 8.172, 23.647], [4.89, 2.597, 21.827], [6.642, 5.362, 23.59], [4.891, 4.069, 23.218], [1.192, 10.266, 19.589], [6.245, 8.411, 16.143], [10.144, 5.363, 23.594], [3.141, 5.364, 23.592], [3.142, 8.174, 23.645], [8.402, 0.066, 21.635], [1.393, 5.316, 21.635], [10.143, 0.112, 23.592], [10.181, 7.727, 18.057], [8.894, 9.448, 16.708], [8.391, 2.595, 21.832], [3.092, 0.834, 19.842], [9.865, 9.254, 19.358], [3.102, 6.458, 19.958], [1.39, 7.844, 21.834], [6.598, 0.055, 17.479], [1.593, 6.457, 15.774], [3.139, 6.734, 22.12], [6.638, 6.733, 22.121], [1.391, 9.319, 23.22], [1.378, 3.642, 17.829], [6.452, 6.478, 19.994], [8.735, 4.232, 14.583], [4.896, 0.07, 21.634], [10.143, 2.922, 23.642], [8.391, 9.318, 23.22], [6.639, 2.923, 23.643], [1.394, 2.595, 21.83], [1.393, 4.068, 23.219], [10.007, 10.443, 15.195], [3.143, 2.922, 23.644], [6.652, 1.3, 19.981], [4.854, 5.124, 19.56], [6.64, 1.485, 22.119], [10.389, 6.51, 19.715], [0.285, 7.608, 11.188], [8.394, 4.068, 23.219], [5.047, 0.043, 19.445], [6.373, 3.971, 18.891], [1.423, 5.05, 19.46], [10.142, 1.481, 22.118], [4.892, 5.319, 21.633], [1.165, 1.108, 18.131], [4.803, 6.348, 17.971], [0.873, 4.892, 14.821], [4.816, 1.674, 18.154], [8.375, 5.203, 19.348], [5.698, 1.374, 14.315], [5.511, 3.363, 13.05], [8.514, 1.46, 18.198], [8.228, 7.13, 18.03], [7.436, 8.801, 12.57], [0.035, 7.455, 16.068], [7.277, 4.531, 12.325], [1.661, 6.211, 17.736], [4.535, 8.476, 15.144], [0.664, 9.108, 12.31], [3.175, 7.524, 18.225], [8.875, 3.82, 17.278], [1.479, 2.22, 12.984], [3.866, 10.205, 14.988]]}, "structure_after_r2SCAN": {"cell_angstrom": [10.5, 10.5, 29.0], "elements": "O O O O O Si Si O Si Si Si Si O O O O O O Si O O O Si O Si Si O Si Si O O O O O O Si O O O O Si O O O O Si Si Si O O O Si Si Si O O O O O O O Si O O O Si O O Si Si O O Hf O O O Hf Hf O O O O Hf O O Hf O O Hf O Hf O O O Hf O O O O O Hf Hf O O O O O O O Hf O O O O O O O Hf Hf Hf Hf O O O O O Hf O O Hf Hf O O Hf Hf O O Hf Hf O Hf Hf O O O O O Ca Ca O O O Ca O Ca O Ga Ga Ga O Ga O", "tags": "000111011101001011000011101100111010001100010100101011000010011110001111122112112121112111222211122221122222211211121122211122222212112112111221111111111111111111", "positions_angstrom": [[0.65, 7.372, 8.806], [7.923, 1.244, 9.035], [8.606, 9.774, 6.022], [3.006, 3.248, 13.329], [1.53, 1.351, 11.455], [8.018, 6.723, 10.095], [7.054, 9.508, 6.464], [7.139, 6.628, 11.426], [8.487, 2.728, 9.391], [8.57, 3.028, 15.616], [3.577, 5.791, 7.397], [3.57, 7.905, 12.327], [9.646, 9.429, 8.329], [1.666, 3.479, 5.47], [8.673, 8.232, 10.239], [0.365, 2.667, 7.568], [9.779, 5.609, 12.562], [3.415, 6.708, 11.238], [6.63, 6.561, 7.2], [2.725, 1.775, 7.091], [2.504, 6.864, 6.798], [7.392, 6.573, 8.644], [2.486, 0.199, 15.146], [9.982, 2.121, 9.931], [7.184, 9.698, 16.208], [6.426, 0.661, 8.772], [5.465, 0.331, 10.003], [0.033, 5.95, 11.14], [10.016, 9.482, 6.761], [9.395, 3.806, 5.697], [7.795, 3.422, 10.617], [9.345, 5.739, 10.076], [3.807, 9.313, 11.524], [0.58, 0.2, 6.578], [6.088, 10.237, 12.474], [1.262, 1.297, 7.581], [8.175, 3.65, 8.01], [7.003, 2.709, 5.771], [4.21, 1.464, 11.955], [3.864, 4.093, 10.969], [0.353, 3.848, 6.421], [1.536, 0.612, 9.01], [5.041, 6.431, 7.488], [1.391, 0.647, 14.0], [3.737, 4.37, 6.651], [10.246, 4.595, 13.768], [5.783, 1.675, 6.08], [3.136, 2.977, 6.086], [9.574, 1.718, 15.594], [4.432, 2.27, 5.353], [4.708, 7.605, 13.444], [7.929, 3.869, 6.424], [2.936, 5.336, 10.464], [0.584, 1.0, 10.263], [6.676, 9.743, 8.037], [6.801, 7.912, 6.295], [5.627, 1.62, 7.714], [6.175, 0.134, 5.638], [10.608, 3.183, 13.178], [0.434, 5.36, 7.038], [0.163, 8.031, 6.345], [10.188, 8.533, 9.607], [0.176, 9.861, 10.647], [7.738, 10.12, 14.754], [2.122, 8.126, 13.194], [0.928, 6.899, 7.251], [2.892, 5.455, 8.828], [7.207, 5.324, 6.313], [4.881, 0.068, 11.467], [4.201, 3.109, 12.26], [1.378, 5.097, 10.93], [6.994, 2.571, 15.629], [10.078, 2.468, 18.089], [1.232, -0.073, 21.366], [9.976, 8.032, 23.376], [6.647, 9.148, 19.263], [6.212, 7.519, 18.154], [2.98, 1.343, 21.85], [1.467, 9.548, 15.749], [10.162, 3.791, 19.505], [6.481, -0.026, 23.321], [1.574, 8.582, 18.38], [9.978, 6.592, 21.853], [9.838, 9.38, 13.385], [3.064, 3.784, 19.166], [8.242, 10.383, 19.256], [4.728, 7.706, 21.563], [3.209, 7.51, 16.04], [2.669, 2.167, 17.833], [4.372, 8.787, 18.318], [4.729, 9.18, 22.951], [8.24, 5.178, 21.367], [2.979, -0.026, 23.323], [8.226, 7.704, 21.565], [6.539, 2.254, 17.627], [9.999, 1.096, 19.779], [2.88, 1.528, 15.968], [6.475, 8.032, 23.379], [4.728, 2.458, 21.559], [6.48, 5.223, 23.322], [4.729, 3.929, 22.95], [1.078, 10.192, 19.34], [6.217, 8.333, 16.056], [9.982, 5.223, 23.326], [2.979, 5.224, 23.324], [2.98, 8.034, 23.377], [8.24, -0.074, 21.367], [1.231, 5.176, 21.367], [9.981, -0.028, 23.324], [9.965, 7.648, 17.95], [8.58, 9.572, 17.111], [8.229, 2.455, 21.564], [2.922, 0.749, 19.581], [9.799, 9.095, 19.352], [2.902, 6.374, 19.625], [1.228, 7.705, 21.566], [6.184, 0.222, 16.992], [1.307, 7.174, 15.397], [2.977, 6.594, 21.852], [6.476, 6.594, 21.853], [1.229, 9.179, 22.952], [1.23, 3.584, 17.507], [6.299, 6.356, 19.774], [8.797, 4.224, 14.507], [4.734, -0.069, 21.366], [9.981, 2.782, 23.374], [8.229, 9.178, 22.952], [6.477, 2.784, 23.376], [1.232, 2.455, 21.563], [1.231, 3.928, 22.952], [9.976, 10.129, 15.204], [2.981, 2.783, 23.376], [6.52, 1.166, 19.715], [4.684, 4.983, 19.297], [6.478, 1.345, 21.851], [10.193, 6.4, 19.568], [0.358, 7.566, 11.167], [8.232, 3.928, 22.951], [4.903, 0.004, 19.159], [6.23, 3.917, 18.648], [1.234, 5.019, 19.08], [9.98, 1.342, 21.85], [4.73, 5.179, 21.365], [0.999, 0.962, 17.782], [4.681, 6.226, 17.731], [0.827, 5.454, 14.611], [4.631, 1.752, 18.04], [8.232, 5.034, 19.119], [5.762, 1.276, 14.101], [5.617, 3.33, 12.969], [8.304, 1.461, 18.023], [8.098, 6.909, 17.794], [7.648, 8.702, 12.499], [-0.433, 7.992, 15.814], [7.33, 4.552, 12.322], [1.108, 6.359, 17.334], [4.544, 8.365, 15.101], [0.734, 9.014, 12.301], [3.057, 7.489, 18.004], [8.769, 3.745, 17.074], [1.579, 2.208, 13.016], [3.957, 10.092, 14.738]]}, "run_times": ["melt and quench of 2 cells with the learned potential PET-MAD, 64 runs (162 atoms): 1,924 to 5,153 s each on 4 vCPUs (AMD EPYC, Intel Xeon).", "r²SCAN relaxation, 127 runs (162 atoms): 104 to 951 s each on 16 vCPUs (AMD EPYC, Intel Xeon).", "HSE06 single point, 4 runs (162 atoms): 453 to 1,264 s each on 16 vCPUs (AMD EPYC, Intel Xeon)."]}